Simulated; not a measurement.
{"film": "amorphous In–Ga–Zn oxide (In:Ga:Zn = 3:1:2)", "defect": "an added O₂ molecule", "series": "O₂ molecules in amorphous In–Ga–Zn oxide (In:Ga:Zn = 3:1:2), from site to site", "method": "Plane-wave PAW DFT in our DFT code, at the one k-point (¼, ¼, ¼) and at the film's own fixed lattice. r²SCAN found the structures, with the middle of a smooth cutoff at 330 eV in the searches and then at 540 eV. HSE06, DD-PBE0 and HISS are single points at those structures, at 510 eV. DD-PBE0 has 1/ε∞ = 0.26 of exact exchange, by the film's calculated ε∞, and HISS is a double range-separated hybrid. An even number of electrons was relaxed without spin, and then tested for a lower magnetic state in r²SCAN, but not in the hybrids. \"HSE06, relaxed\" is no single point, but has each structure converged again in HSE06. At each charge DFT relaxed starting structures about the site. Where a first round of those gave a form of the wanted sort, with an even number of electrons, a learned potential proposed more. The lowest form of that sort was taken, which needn't be the lowest in the cell. Where hops were searched, it then settled, step by step, into any lower minimum that it reaches with its charge kept, either over less than 0.2 eV or, if that minimum is no hop away, by a way no higher than its lowest hop. The film wasn't annealed about it. The two added O stay bonded: as a molecule at 0, a superoxide at −1 and a peroxide at −2. Unlike other even forms, the molecule was relaxed with spin, as a triplet, and has to keep at least 1.4 of its spin of 2 on its own atoms. Two separate added O may lie lower, and so may the charge −4, as two oxide ions. The first starts lay within about 3.5 Å of the chosen O, and were followed wherever they relaxed to. No dispersion correction was added, which would lower a molecule's energy in the film. Its turning and rattling are treated as harmonic vibrations, which is crude in a wide void. A hop moves the defect by over 1.5 Å, or changes which anions are bonded to each other. It keeps its charge all the way, and in r²SCAN has a barrier back of at least 0.15 eV. Ways on which the charge leaves for a band weren't aimed at, and don't count. A hop may only cross the void that it's in, and leaving that can take several times as much, so the lowest doesn't show how mobile it is. It starts beside its cell's widest void, so the barriers to leaving that are probably higher than those between narrower places. Only the triplet's moves to other voids were aimed at, and at most sites only to those in which the molecule has at least 1.6 of its spin. That shuts out narrow voids, and any where it shares its spin with the film's O. A way counts if it keeps 1.4 at every minimum, though it may have less at a saddle. Splitting, or bonding to the film's O as a singlet, may be easier. A hop's barrier is r²SCAN's highest saddle over the start, with no zero-point energy or correction for images. Where it has several, those within 0.1 eV of that one were tested too, and some lower ones, as where its prefactor is large. Its rate adds the waiting time over any of them that lengthens the wait by a quarter or more in some method. An untested one may still be the slowest. A rate is along that one way, and counts no time in any minimum but the start. A hop's end may fall further. A single hop may be undone, so these aren't the activation energies of diffusion. Climbing-image nudged elastic bands (NEBs) ran towards the likeliest neighbouring minima. A saddle was sought at each hump, and any that converged was relaxed down both sides, until saddles, or NEBs with no hump, joined the two ends, or a few rounds had run. The lowest hops found are given, with each sort of end in turn. Rates are from harmonic transition-state theory with quantum modes and no thermal expansion, times Skodje and Truhlar's tunnelling factor for a parabolic barrier. A prefactor is one saddle's rate divided by exp(−barrier/kT), so it includes the zero-point energy, which the barrier leaves out. Every method's rate has r²SCAN's prefactor, in which any other mode within 15 cm⁻¹ of zero counts as 15. The modes are the whole cell's, at the lower cutoff. Structures and charges are r²SCAN's. A way that was still unjoined after a few rounds of NEBs was dropped, unless those put it under every joined hop, in which case more were run. In, Ga and Zn count as bonded to O, F or N within 2.65, 2.35 and 2.5 Å, and to Cl within 0.35 more. Two anions are bonded within 2.1 Å, or 2.3 with Cl. A metal's count of O leaves out an added O₂. Its bond to O is broken or made if it passes that length by 0.15 Å on both sides.", "film's_making": "The film is modelled by 7 cubic, periodic and stoichiometric cells of 168 atoms, with no surface and no hydrogen of their own. A learned potential cooled each from a melt, at 10 K/ps from 1,900 to 700 K, at no pressure. 1 more of this film's cells was dropped for beginning to crystallise. r²SCAN relaxed the cells to zero pressure, though a cube keeps a shear stress of about 1 GPa, and aged them: it put a vacancy (neutral, and +2) or a proton at each O, or a hydride beside each metal atom, relaxed, undid that and relaxed again, and kept any form that was over 0.04 eV lower with no O–O or metal–metal bond. A wider search can still find lower ones. A sputtered or ALD film isn't made so, and its structure may differ.", "known_errors": "At 14 sites of seven such defects in two compositions, r²SCAN's search was repeated with about twice the starts and paths. Two, of F and Cl in an O's place, found lower starts and hadn't ended. Of the others' 14 lowest barriers, eight stayed within 0.05 eV, and six fell, by 3 to 23%, so a lower hop is often missed. Converged again in cells four times as large, in r²SCAN at the lower cutoff, 13 barriers moved by 0.06 eV (root mean square; 4% of their mean), and one of them by about 20%. Another, which moves 26 atoms, didn't converge there. At the same structures, 94 r²SCAN barriers, none of them O₂'s, differed in VASP by 0.05 eV (root mean square; 4% of their mean), and the oxide ion's by 9%. Against the RPA at the same structures, 131 barriers of F, Cl, N₂ and the oxide ion differed by 8% in r²SCAN, 4% in HSE06, 5% in DD-PBE0 and 14% in HISS (root mean squares, over their mean of 1.3 eV). These defects' prefactors weren't tested, and nor was the harmonic approximation.", "lab_check": "We know of no measured barrier or rate that is surely this defect's, so these values are unchecked.", "cell": {"atoms": "In36 Ga12 Zn24 O96", "side_Å": 12.89, "film's_density_g/cm³": 6.19}, "site": "cell 7, site 144, an O that was chosen beside its cell's widest void", "charges": [{"charge": "0", "start": {"it_is": "a triplet O₂ molecule", "bonds": ["O–O at 1.232 Å"], "its_anions": [{"atom": "O", "its_metals_(and_how_many_O_each_has)": "Zn at 2.27 Å (4 O)", "Bader_charge_e": -0.12, "spin": 0.81}, {"atom": "O", "its_metals_(and_how_many_O_each_has)": "Zn at 2.13 Å (3 O)", "Bader_charge_e": -0.15, "spin": 0.79}]}, "other_charges'_lowest_forms,_with_electrons_at_the_conduction_edge": {"−1": {"away_Å": 0.3, "over_this_start,_with_that_move_but_no_barrier_eV": {"r²SCAN": -0.62, "HSE06": -0.85, "DD-PBE0": -1.2, "HISS": -1.34, "HSE06, relaxed": -0.85}}, "−2": {"away_Å": 0.1, "over_this_start,_with_that_move_but_no_barrier_eV": {"r²SCAN": -0.64, "HSE06": -1.1, "DD-PBE0": -1.8, "HISS": -2.03, "HSE06, relaxed": -1.14}}}, "search": "12 relaxations at neighbouring places, 10 NEBs and 10 saddles, some of which may be the same", "hops": "None with a converged saddle, and its charge and spin kept all the way, was found within about 3.5 eV, which doesn't show that there is none.", "notes": ["In r²SCAN, HSE06, DD-PBE0, HISS and relaxed HSE06, another charge's lowest form lies under this one, so it may sooner change its charge in a film that has free electrons. Doing so in place may take more."]}], "note_on_the_runs": "A run of rough relaxations has up to four, with the time of all and the steps of the longest.", "run_times": ["rough r²SCAN relaxations of a search, in our DFT code, 3 runs (170 atoms): 1,196 to 1,671 s each on 8 vCPUs (Intel Xeon).", "rough r²SCAN bands, with their saddles and descents, in our DFT code, 10 runs (170 atoms): 275 to 9,045 s each on 8 vCPUs (AMD EPYC, Intel Xeon)."]}